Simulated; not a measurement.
{"formula": "PdBiSb", "space_group": "P4/nmm", "property": "optical response and colour of a metal", "method": {"name": "r²SCAN+rVV10", "program": "dft", "known_error": "In our tests on 21 metals, its reflectance near 633 nm missed the measured one by 4 percentage points in the median, but by 19 to 28 in copper, TiN and AuAl₂, and in an earlier test by 38 in VN."}, "notes": ["The spectrum is that of independent particles, without local fields or spin–orbit coupling. The free electrons' damping isn't calculated, but taken as 0.1 eV. The transitions between bands are smeared by 0.1 eV, and their lifetimes, which would smooth peaks and dips, are left out.", "A reflectance is a flat surface's at normal incidence, and the colour is that of its mirror reflection in daylight. They and ε are means over polarisations. The film is free-standing and has that mean ε, and the sunlight is AM1.5G. The sphere is far smaller than the wavelength, and a value for a range is a mean over photon energy. The dip is the lowest clear local minimum from 390 to 750 nm, and its place is only rough.", "The lowest plasmon is taken as the first energy at which ε₁ rises through zero with an ε₂ under 2, or under 5 if that zero is sharp. The strongest peak of energy loss can lie far higher. Over 8 eV ε₁ often grazes zero, so the plasmon can be many eV wide, and another zero could have counted. Its energy hasn't been tested against measurement."], "caution": "The crystal's structure or ground state is in some doubt; see the notes after the results.", "values": {"unscreened_plasma_energy_of_free_electrons_eV": 4.77, "least_unscreened_plasma_energy_over_polarisations_eV": 4.1, "polarisation_of_plasmon_and_onset": "across c", "lowest_plasmon_eV": 14.94, "interband_onset_eV": null, "reflectance_percent": {"450 nm": 69, "550 nm": 68, "633 nm": 64, "650 nm": 65}, "permittivity_at_633_nm": {"ε1": -8.7, "ε2": 23}, "dip_in_reflectance": {"wavelength_nm": 620, "reflectance_percent": 63}, "interband_ε2": {"0.5 eV": 86, "0.75 eV": 85, "1 eV": 80, "1.25 eV": 41, "1.5 eV": 27, "2 eV": 23, "3 eV": 8.8, "5 eV": 9.0}, "plasmonic_quality_−ε1/ε2_at_633_nm": 0.37, "colour_CIELAB": {"L*": 86, "a*": -3, "b*": -1, "C*": 4}, "sunlight_absorbed_by_an_opaque_piece_percent": 29, "daylight_through_a_10_nm_film_percent": 16, "width_of_hyperbolic_range_eV": 0.0, "absorption_of_a_small_sphere_in_water_um2_per_um3": {"400 to 700 nm": 14, "700 to 1350 nm": 3.4}, "mean_interband_ε2_from_800_to_2500_nm": 64}, "structure": {"origin_choice": 2, "cell": {"a": 4.722, "c": 6.652}, "sites": [["Pd", "2c", 0.25, 0.25, 0.2734], ["Bi", "2a", 0.75, 0.25, 0], ["Sb", "2b", 0.75, 0.25, 0.5]], "relaxed_in": "r²SCAN+rVV10", "starting_structure": "a calculated one from the Alexandria database"}, "ground_state": {"method": "r²SCAN+rVV10", "program": "dft", "energy_above_hull_meV_per_atom": 53, "magnetic_order": "none"}, "notes_on_the_results": {"notes": ["The free electrons' plasma energy is 4.77 eV (5.1 across c and 4.1 along c). The plasmon is given for light polarised across c, where the crystal conducts best. That polarisation's ε₁ first rises through zero at 4.17 eV, but with an ε₂ of 7.2 that is too damped to count as a plasmon. The lowest zero that is sharp, or has little loss, is the plasmon at 14.94 eV.", "Up to 8 eV, the mean ε₂ of the transitions between bands has a local peak of 12 at 4.7 eV. For light polarised across c, the ε₂ of the transitions between bands is already over 1 at 0.3 eV, the lowest energy that is looked at, so no onset is given. A clear window, in which it stays under 1 just above the plasmon, is looked for only where the plasmon lies under 5 eV.", "At 633 nm, depending on the polarisation, it reflects 61% across c and 69% along c, a contrast of 7 points by the unrounded values.", "Between 0.5 and 5 eV, a small sphere of it in water absorbs with its most prominent peak at 3.56 eV, where its cross-section for each volume is 59 μm² per μm³ and ε is −3.2 + 6.2i. The sphere's plasmon needs ε₁ near −3.5 and a small ε₂.", "From 0.44 eV to 1.00 eV, ε₁ is negative for one polarisation and positive for another. But to count as hyperbolic it has to be larger in size than ε₂ in both, and no such range is 0.05 eV wide. Within that stretch it comes nearest at 0.81 eV, where ε is −46 + 87i across c and 48 + 89i along c.", "The remaining notes are on the crystal's structure and ground state.", "Another structure of this formula, one built by analogy with a form of PtBiSb, in space group P2_13, lies 36 meV per atom below the crystal."]}, "run_times": {"this_property": ["r²SCAN+rVV10 single point with independent-particle optics (6 atoms, 392 k-points, 196-point k-mesh for the optics, 102 bands, k·p interpolation between the k-points): 95 s on 4 vCPUs (Intel Xeon)."]}}